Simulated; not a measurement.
{"material": "amorphous Ta₀.₈Si₀.₂O₂.₄ on Ga₂AsSb", "family": "amorphous insulators on silicon, germanium and other cubic channels", "design": {"channel": "Ga2AsSb", "host": "Ta", "guest": "Si", "share": 0.2, "nitrogen": 0}, "what": "one cell of amorphous Ta₀.₈Si₀.₂O₂.₄", "formula": "Ta24O72Si6", "method": "Quenched from the melt with the learned potential PET-MAD, which also gave the vibrations, and relaxed with its cell in r²SCAN (our DFT code). The gap with vibrations is from one snapshot, so its difference from the gap at rest is noisy. A gap is at Γ. It passes over one filled level for every 20 anions, and up to as many empty ones that are spread over fewer than ten atoms. The optical permittivity is from r²SCAN in VASP.", "check_against_measurements": {"summary": "This method failed its check, against internal photoemission from one group on 12 channels and photoemission from seven groups on silicon. Between channels, a change in the insulator's conduction edge over the channel's valence edge was 0.68 eV off (root mean square), where 0.5 was allowed and predicting no change gives 0.70. A change of insulator was 0.69 eV off for electrons, against 0.64, and 0.87 for holes, against 0.92. Without silica, both were about twice as far off as predicting no change. Against internal photoemission, the conduction edges of insulators other than silica lay 0.5 eV too low on silicon, on average, and 0.5 eV too high on germanium. Barriers for holes were 0.7 eV too high on average, and Al₂O₃'s and HfO₂'s on silicon 0.9 to 2.3 eV too high. Nine of the alloy channels weren't compared, SiGe among them. The channel's gap, which the barrier for electrons subtracts, is unchecked, as are the density, the permittivity and the bonds.", "properties": {}}, "caveats": ["By our own rule, a cell is partly crystallised if its cations' strongest Bragg peak is over half a perfect crystal's. Glassy ones have 0.15 to 0.4 of it, and some lie between.", "The hybrid's gaps of these glasses can miss those of real films by about 2 eV either way. Silica's is 9.9 eV against a measured 8.9 (Afanas'ev and Stesmans, 2000)."], "quench_ps": 13.8, "partly_crystallised": false, "density_g_cm3": 5.712, "optical_permittivity_zz": 3.398, "gap_ev": {"r2scan": 4.053, "hse06": 5.099, "dielectric_dependent_pbe0": 6.273, "dielectric_dependent_pbe0_with_vibrations": 5.81}, "cations": {"Si": {"anions_around": 4.0, "median_bond_angstrom": 1.628}, "Ta": {"anions_around": 5.5, "median_bond_angstrom": 1.942}}, "largest_force_left_ev_angstrom": 0.051, "structure_from_learned_potential": {"lattice_angstrom": [[11.842, 0.0, 0.0], [0.0, 11.842, 0.0], [0.0, 0.0, 11.842]], "sites_fractional": [["Si", 0.917, 0.668, 0.369], ["O", 0.0062, 0.7712, 0.3501], ["Ta", 0.51, 0.62, 0.3665], ["O", 0.5434, 0.3271, 0.7328], ["Ta", 0.2248, 0.2557, 0.2659], ["O", 0.9598, 0.5496, 0.3135], ["O", 0.6562, 0.9235, 0.1106], ["Ta", 0.0167, 0.8746, 0.2246], ["O", 0.5265, 0.5866, 0.7628], ["O", 0.69, 0.1867, 0.4945], ["O", 0.3521, 0.2121, 0.7876], ["Ta", 0.7492, 0.9728, 0.728], ["O", 0.4813, 0.8439, 0.8834], ["O", 0.3255, 0.6931, 0.9291], ["O", 0.8797, 0.6366, 0.5007], ["Ta", 0.1064, 0.9227, 0.9285], ["Ta", 0.6428, 0.0523, 0.0213], ["Ta", 0.7251, 0.247, 0.2035], ["Si", 0.3626, 0.7178, 0.5718], ["Si", 0.3701, 0.8228, 0.9571], ["O", 0.2973, 0.0559, 0.5968], ["O", 0.2803, 0.6063, 0.5609], ["O", 0.4366, 0.4808, 0.4588], ["O", 0.4027, 0.7537, 0.6976], ["O", 0.6952, 0.9921, 0.5797], ["O", 0.8598, 0.8956, 0.2114], ["O", 0.4039, 0.2441, 0.2613], ["O", 0.0515, 0.0354, 0.8306], ["O", 0.6703, 0.9234, 0.3522], ["Si", 0.0039, 0.6803, 0.9999], ["O", 0.5779, 0.1386, 0.1708], ["O", 0.6534, 0.8379, 0.7063], ["Ta", 0.6523, 0.2219, 0.6397], ["Ta", 0.4722, 0.2629, 0.8862], ["O", 0.8922, 0.0072, 0.4579], ["O", 0.1452, 0.9688, 0.4614], ["O", 0.5177, 0.1304, 0.6575], ["Ta", 0.4198, 0.1087, 0.1512], ["Ta", 0.7166, 0.8195, 0.2297], ["O", 0.095, 0.3421, 0.2403], ["Ta", 0.7432, 0.0389, 0.4304], ["O", 0.2806, 0.3326, 0.5988], ["O", 0.0259, 0.0254, 0.285], ["Ta", 0.6315, 0.4686, 0.7646], ["O", 0.5095, 0.4194, 0.9113], ["O", 0.5945, 0.1731, 0.901], ["O", 0.2939, 0.3832, 0.3537], ["O", 0.4532, 0.2523, 0.495], ["O", 0.8613, 0.4127, 0.4679], ["Ta", 0.5454, 0.7488, 0.7732], ["O", 0.1362, 0.916, 0.6748], ["O", 0.4687, 0.0393, 0.0177], ["O", 0.6208, 0.3114, 0.3243], ["O", 0.8527, 0.3407, 0.2378], ["O", 0.2573, 0.152, 0.1462], ["Ta", 0.3717, 0.1916, 0.6277], ["O", 0.7239, 0.5773, 0.6768], ["O", 0.7444, 0.7143, 0.1062], ["O", 0.636, 0.3551, 0.11], ["Ta", 0.2539, 0.5965, 0.0334], ["Ta", 0.036, 0.0886, 0.4319], ["O", 0.1872, 0.8703, 0.2406], ["O", 0.2972, 0.8323, 0.532], ["O", 0.0432, 0.78, 0.9065], ["O", 0.5846, 0.7199, 0.2731], ["O", 0.6522, 0.5543, 0.4328], ["O", 0.7993, 0.7136, 0.3199], ["O", 0.4833, 0.6956, 0.5089], ["Ta", 0.2583, 0.4544, 0.4988], ["O", 0.9033, 0.9409, 0.7079], ["Ta", 0.7271, 0.6191, 0.9853], ["Si", 0.2218, 0.9398, 0.5667], ["O", 0.3724, 0.7098, 0.3306], ["Ta", 0.5061, 0.4372, 0.0841], ["O", 0.7585, 0.153, 0.0705], ["Ta", 0.9679, 0.3876, 0.3456], ["O", 0.5808, 0.5699, 0.0507], ["O", 0.3369, 0.4693, 0.0674], ["O", 0.754, 0.1405, 0.7266], ["Ta", 0.7692, 0.5248, 0.532], ["O", 0.3971, 0.9778, 0.2453], ["O", 0.7093, 0.9827, 0.8843], ["Ta", 0.475, 0.3469, 0.3666], ["O", 0.6689, 0.7139, 0.8824], ["O", 0.4877, 0.4864, 0.2502], ["O", 0.4029, 0.8216, 0.0877], ["O", 0.7087, 0.3797, 0.6325], ["O", 0.1016, 0.5814, 0.9907], ["O", 0.7701, 0.131, 0.3012], ["O", 0.252, 0.6813, 0.156], ["Si", 0.0286, 0.0031, 0.6964], ["O", 0.8889, 0.6213, 0.9622], ["O", 0.4298, 0.2686, 0.0398], ["Ta", 0.3324, 0.8264, 0.2314], ["O", 0.0319, 0.1007, 0.6046], ["O", 0.7238, 0.4757, 0.8893], ["O", 0.0089, 0.743, 0.1189], ["O", 0.1872, 0.1691, 0.3842], ["O", 0.0603, 0.9565, 0.067], ["O", 0.2651, 0.9077, 0.9306], ["O", 0.1098, 0.4439, 0.4589], ["O", 0.9818, 0.2372, 0.4115]]}, "structure_after_r2scan": {"lattice_angstrom": [[11.893, -0.207, 0.112], [-0.207, 11.506, -0.069], [0.112, -0.069, 12.037]], "sites_fractional": [["Si", 0.9134, 0.6714, 0.3641], ["O", 0.0011, 0.7812, 0.3457], ["Ta", 0.5087, 0.6243, 0.3667], ["O", 0.5412, 0.3125, 0.7347], ["Ta", 0.2267, 0.2503, 0.2717], ["O", 0.9679, 0.5528, 0.3162], ["O", 0.6589, 0.9255, 0.111], ["Ta", 0.0193, 0.8795, 0.2192], ["O", 0.5246, 0.5814, 0.7549], ["O", 0.6914, 0.1973, 0.4803], ["O", 0.3487, 0.2075, 0.7933], ["Ta", 0.7483, 0.9851, 0.7325], ["O", 0.485, 0.8366, 0.8873], ["O", 0.321, 0.6848, 0.9324], ["O", 0.87, 0.646, 0.4927], ["Ta", 0.1138, 0.9254, 0.9278], ["Ta", 0.6442, 0.0555, 0.0226], ["Ta", 0.7274, 0.2518, 0.2034], ["Si", 0.3664, 0.7255, 0.5738], ["Si", 0.3708, 0.8181, 0.9592], ["O", 0.2854, 0.0634, 0.5987], ["O", 0.2827, 0.6094, 0.5653], ["O", 0.4342, 0.4861, 0.4587], ["O", 0.4083, 0.7578, 0.6977], ["O", 0.6906, 0.02, 0.5849], ["O", 0.8631, 0.9013, 0.2058], ["O", 0.4056, 0.2323, 0.2751], ["O", 0.0571, 0.0385, 0.8322], ["O", 0.6731, 0.9181, 0.3549], ["Si", 0.0048, 0.6745, 0.9996], ["O", 0.5801, 0.1407, 0.1693], ["O", 0.651, 0.8477, 0.7005], ["Ta", 0.6431, 0.2051, 0.6266], ["Ta", 0.4708, 0.2558, 0.8917], ["O", 0.8884, 0.0055, 0.4588], ["O", 0.1378, 0.9604, 0.4652], ["O", 0.5061, 0.114, 0.6538], ["Ta", 0.4218, 0.1038, 0.1546], ["Ta", 0.7203, 0.8199, 0.224], ["O", 0.1003, 0.3376, 0.2461], ["Ta", 0.7435, 0.0434, 0.4275], ["O", 0.2818, 0.3363, 0.6008], ["O", 0.0312, 0.0302, 0.2881], ["Ta", 0.6296, 0.463, 0.7576], ["O", 0.5074, 0.4152, 0.912], ["O", 0.5956, 0.1724, 0.9053], ["O", 0.2986, 0.3815, 0.3561], ["O", 0.4663, 0.26, 0.507], ["O", 0.8614, 0.415, 0.4663], ["Ta", 0.5487, 0.7481, 0.7716], ["O", 0.1293, 0.9119, 0.6762], ["O", 0.4697, 0.0333, 0.0213], ["O", 0.6216, 0.3143, 0.3208], ["O", 0.8594, 0.3418, 0.2406], ["O", 0.2618, 0.1443, 0.152], ["Ta", 0.3704, 0.196, 0.6356], ["O", 0.7251, 0.5776, 0.6725], ["O", 0.7435, 0.7186, 0.0961], ["O", 0.6414, 0.3638, 0.1119], ["Ta", 0.2484, 0.5844, 0.0352], ["Ta", 0.0354, 0.0863, 0.4382], ["O", 0.1885, 0.8706, 0.2371], ["O", 0.2983, 0.8383, 0.5381], ["O", 0.0505, 0.7766, 0.9085], ["O", 0.5826, 0.7215, 0.2671], ["O", 0.6468, 0.5552, 0.4316], ["O", 0.7994, 0.706, 0.3048], ["O", 0.4832, 0.7103, 0.5029], ["Ta", 0.2598, 0.4563, 0.4995], ["O", 0.8996, 0.9475, 0.7126], ["Ta", 0.7262, 0.6198, 0.976], ["Si", 0.2143, 0.9401, 0.5688], ["O", 0.3671, 0.7003, 0.3295], ["Ta", 0.5077, 0.4365, 0.0873], ["O", 0.7616, 0.1607, 0.0687], ["Ta", 0.9736, 0.3884, 0.3494], ["O", 0.5776, 0.5748, 0.0432], ["O", 0.338, 0.4636, 0.0723], ["O", 0.7471, 0.155, 0.732], ["Ta", 0.7627, 0.5238, 0.527], ["O", 0.4023, 0.9716, 0.2487], ["O", 0.7125, 0.9851, 0.8858], ["Ta", 0.4778, 0.3454, 0.3712], ["O", 0.6759, 0.7165, 0.8723], ["O", 0.4898, 0.4832, 0.251], ["O", 0.4003, 0.8179, 0.0881], ["O", 0.694, 0.3768, 0.621], ["O", 0.0961, 0.57, 0.9931], ["O", 0.7692, 0.129, 0.2954], ["O", 0.2454, 0.6741, 0.1551], ["Si", 0.0287, 0.0053, 0.7016], ["O", 0.888, 0.6183, 0.9581], ["O", 0.4349, 0.2658, 0.0474], ["Ta", 0.3295, 0.8179, 0.2309], ["O", 0.0342, 0.1025, 0.6085], ["O", 0.72, 0.4729, 0.8799], ["O", 0.0073, 0.7401, 0.1172], ["O", 0.1878, 0.168, 0.3928], ["O", 0.0674, 0.9605, 0.0648], ["O", 0.2715, 0.9067, 0.9295], ["O", 0.1126, 0.444, 0.4576], ["O", 0.9814, 0.237, 0.4184]]}, "run_times": ["r²SCAN and HSE06 on the channel's crystal in our DFT code (8 atoms): 91 s on 16 vCPUs (AMD EPYC).", "melt, quench and vibrations of the glass with PET-MAD, 6 runs (102 atoms): 1,055 to 2,287 s each on 4 vCPUs (AMD EPYC, Intel Xeon).", "r²SCAN relaxation of the glass in our DFT code, 6 runs (102 atoms): 179 to 364 s each on 16 vCPUs (AMD EPYC, Intel Xeon).", "levels of the glass in our DFT code, once with HSE06 and twice with dielectric-dependent PBE0, 6 runs (102 atoms): 189 to 661 s each on 16 vCPUs (AMD EPYC, Intel Xeon).", "melt and quench of the insulator on the channel with PET-MAD, 10 runs (236 atoms): 556 to 1,255 s each on 16 vCPUs (AMD EPYC, Intel Xeon).", "r²SCAN relaxation of the stack in our DFT code, 10 runs (236 atoms): 206 to 521 s each on 16 vCPUs (AMD EPYC, Intel Xeon)."]}